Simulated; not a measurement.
{"formula": "La2FeSbO7", "space_group": "Imma", "property": "band gap", "method": {"name": "HSE06, without phonons or spin–orbit coupling, but for the values that name the coupling", "program": "dft", "known_error": "In our tests on 44 magnetic insulators of 3d metals, HSE06 missed the measured gap, mostly an edge of absorption, by 0.7 eV on average, and was usually too wide."}, "notes": ["HSE06's band edges were sought on its k-mesh, at points where the ground state's bands lie at or near their edges, and where its own levels pointed to a narrower gap. So a place that symmetry doesn't fix is usually taken from those bands, and is only rough.", "Excitations within a partly filled d shell can absorb light far below this gap.", "That is with the moments along c, and is only an estimate, since a magnet's band edges may be other states in the two methods.", "Coordinates of k are in the reciprocal axes of the conventional cell.", "The remaining notes are on the crystal's structure and ground state.", "r²SCAN+U can choose the wrong magnetic order, or give one to a crystal that really has none."], "values": {"band_gap_eV": 3.42, "gap_type": "indirect", "valence_top_at": "near k = (0.5, 0.44, 0.47)", "conduction_bottom_at": "Γ", "least_direct_gap_eV": 3.67, "least_direct_gap_at": "zone-boundary point k = (0.5, 0.5, 0)", "band_gap_with_spin_orbit_eV": 3.42, "sizes_of_the_largest_moments_within_atomic_spheres_μB": {"Fe": 4.09}}, "structure": {"cell": {"a": 7.45, "b": 7.532, "c": 10.566}, "sites": [["La", "4a", 0, 0, 0], ["La", "4c", 0.25, 0.25, 0.25], ["Fe", "4d", 0.25, 0.25, 0.75], ["Sb", "4b", 0, 0, 0.5], ["O", "4e", 0, 0.25, 0.1262], ["O", "4e", 0, 0.25, 0.4282], ["O", "4e", 0, 0.25, 0.8298], ["O", "16j", 0.1957, 0.0422, 0.6241]], "relaxed_in": "r²SCAN+U (U = 2.5 eV on Fe)", "starting_structure": "a guess, made by putting other elements into another crystal's structure, and relaxing or resizing it with learned potentials"}, "ground_state": {"method": "r²SCAN+U", "program": "dft", "energy_above_hull_meV_per_atom": 18, "band_gap_eV": 2.5, "band_gap_with_spin_orbit_eV": 2.49, "magnetic_order": "antiferromagnetic"}, "notes_on_the_results": {"notes": ["Spin–orbit coupling doesn't change the gap in r²SCAN+U on this structure, and so is taken not to change HSE06's."]}, "run_times": {"this_property": ["HSE06 single point with band energies (22 atoms, 3×3×3 k-mesh, bands at 5 k-points, spin-polarised): 51 s on 16 vCPUs (AMD EPYC)."]}}